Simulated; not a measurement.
{"formula": "Ba3SmInS6", "space_group": "R-3c", "property": "Bader charges", "method": {"name": "r²SCAN+rVV10, with Bader's analysis of the density", "program": "our DFT code", "known_error": "In our tests on ten compounds of lanthanides with 4f in the core, our DFT code's charge on the lanthanide was 0.03 to 0.08 e higher than VASP's, and no other element's differed by more."}, "notes": ["A Bader charge is not an oxidation state: in a salt it's usually smaller, and in an alloy it also counts how the atoms share the space.", "Our own script averages the atoms' charges, and gives any maximum of the density on a bond between two like atoms of a non-metal or metalloid to those atoms.", "The remaining notes are on the crystal's structure and ground state.", "Sm is calculated as trivalent, with its 4f electrons held in the core, so their moment and levels are left out. Its PAW file is pslibrary's, regenerated with an added f projector that was set by agreement with VASP.", "Sm's empty 4f level may really lie below the conduction band, and narrow the gap.", "The gap in r²SCAN+rVV10 is usually too narrow, unless a real 4f level lies inside it."], "structure": {"cell": {"a": 12.119, "c": 13.909}, "sites": [["Ba", "18e", 0.38, 0, 0.25], ["Sm", "6a", 0, 0, 0.25], ["In", "6b", 0, 0, 0], ["S", "36f", 0.0271, 0.1847, 0.3847]], "relaxed_in": "r²SCAN+rVV10", "starting_structure": "a measured one from the Crystallography Open Database"}, "values": {"mean_charges_e": {"Ba": 1.49, "Sm": 1.92, "In": 1.39, "S": -1.3}, "mean_basin_volumes_Å3": {"Ba": 26.4, "Sm": 18.7, "In": 14.6, "S": 30.4}}, "ground_state": {"method": "r²SCAN+rVV10", "program": "our DFT code", "energy_above_hull_meV_per_atom": 0, "magnetic_order_without_4f_moments": "none"}, "run_times": {"this_property": ["Our DFT code, r²SCAN+rVV10 single point with Bader charges (22 atoms, 80 k-points): 12 s on 16 vCPUs (AMD EPYC)."]}}